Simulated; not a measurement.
{"formula": "K6CaI8", "space_group": "Fm-3m", "property": "band gap under pressure", "method": {"name": "r²SCAN+rVV10, from cells of slightly less and more volume with the shape and atoms relaxed, at 0 K", "program": "dft", "known_error": "In our tests of r²SCAN on nine mostly stiff crystals without moments, the gap's dE/d ln V was on average 1.0 eV from the measured one and its dE/dP 7 meV per GPa, though a soft crystal's error per GPa can be many times that."}, "notes": ["The slopes leave out spin–orbit coupling, which can change them.", "The remaining notes are on the crystal's structure and ground state.", "The gap of a halide in r²SCAN+rVV10 is typically 25 to 35% too narrow, by our tests.", "With spin–orbit coupling a gap in r²SCAN+rVV10 is usually too narrow, so it needn't be nearer the real one than the gap without."], "structure": {"cell": {"a": 13.918}, "sites": [["K", "24d", 0, 0.25, 0.25], ["Ca", "4a", 0, 0, 0], ["I", "8c", 0.25, 0.25, 0.25], ["I", "24e", 0.2274, 0, 0]], "relaxed_in": "r²SCAN+rVV10", "starting_structure": "a guess, made by putting other elements into another crystal's structure, and relaxing or resizing it with learned potentials"}, "values": {"gap_slope_with_pressure_meV_per_GPa": 193, "gap_slope_with_log_volume_eV": -2.32, "least_direct_gap_slope_with_log_volume_eV": -2.32, "hydrostatic_bulk_modulus_GPa": 12.1}, "ground_state": {"method": "r²SCAN+rVV10", "program": "dft", "energy_above_hull_meV_per_atom": 10, "band_gap_eV": 4.68, "band_gap_with_spin_orbit_eV": 4.36, "magnetic_order": "none"}, "notes_on_the_results": {"notes": ["With 2% less and more volume (steps of 0.02 in ln V), and the shape and atoms relaxed, the pressure changes by +0.25 and −0.23 GPa, which is a bulk modulus of 12.1 GPa.", "The r²SCAN+rVV10 gap changes by +47 meV when squeezed and by −46 meV when stretched, so dE/d ln V is −2.32 eV and dE/dP is 192.6 meV per GPa.", "The gap stays direct, so the least direct gap has nearly the same slope."]}, "run_times": {"this_property": ["r²SCAN+rVV10 relaxation in a fixed cell, 3 runs (15 atoms, 4×4×4 k-mesh): from 5 s (1 step) to 14 s (2 steps) on 16 vCPUs, summing to 29 s.", "r²SCAN+rVV10 single point with band energies, 3 runs (15 atoms, 16 k-points, bands at 16 k-points): 10 to 43 s each on 16 vCPUs (Intel Xeon), summing to 68 s.", "Together these used 26 vCPU-minutes."]}}